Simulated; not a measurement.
{"formula": "Sr4TiMo3O12", "space_group": "P2/m", "property": "relaxed structure and formation energy", "method": {"name": "r²SCAN+U (U = 1.4 eV on Ti and 2.7 eV on Mo)", "program": "dft", "known_error": "On oxides and halides with a U in our tests, it missed measured formation enthalpies by 0.03 eV per atom and volumes by 1% on average. Its competing phases and elements may have used any of our builds. Put on one zero, their energies agreed within 0.13 meV per atom in nine of ten, but about one magnetic run in fifty ended in another state."}, "notes": ["A learned potential took the relaxation's first steps, and DFT finished it. No distortion of lower symmetry was looked for, except any that an order of spins or orbitals brings, so the crystal may be unstable against one.", "The hull is built from a list of measured and predicted phases of these elements, in the same method. Most of those were relaxed by a learned potential and then loosely by DFT, which in a few left the potential's cell as it was.", "The energies of the metals with a U, and of O₂, F₂ and Cl₂, each have a shift that is fitted to measured formation enthalpies.", "A label such as Sr1 counts that element's sites, in the structure's order.", "The formation energy is relative to fcc Sr (ferromagnetic in r²SCAN, unlike the real metal; the moments lower that metal by about 8 meV per Sr atom), Ti's fitted energy, Mo's fitted energy and O₂'s fitted energy.", "The gap in r²SCAN+U may be too narrow, but a U on Mo or W can also open a gap in a crystal that is really a metal.", "r²SCAN+U can choose the wrong magnetic order, or give one to a crystal that really has none.", "With a U, an order of the d orbitals can distort a crystal far more than it really does."], "caution": "Some of these results are doubtful; see the notes after them.", "values": {"formation_energy_eV_per_atom": -2.841, "energy_above_hull_meV_per_atom": 1, "band_gap_eV": 1.01, "density_g_per_cm3": 5.78, "volume_Å3_per_atom": 12.61, "magnetic_order": "antiferromagnetic", "kind_of_order_is_decided_in_this_method": true, "net_moment_μB_per_formula_unit": 0.0, "dimensions_of_bonding": 3, "is_polar": false, "nearest_neighbours_Å": {"Ti–O": 1.94, "Mo–O": 1.98, "Sr–O": 2.6}, "neighbours": {"Sr1 and Sr2": "12 O at 2.60 to 3.09 Å [SrO₁₂ cuboctahedron]", "Ti": "6 O (4 at 1.94 and 2 at 2.00 Å) [TiO₆ octahedron]", "Mo1, Mo2 and Mo3": "6 O at 1.98 to 2.07 Å [MoO₆ octahedron]", "O1": "2 Mo at 2.00 and 2.01 Å (180° apart) and 4 Sr (2 at 2.80 and 2 at 2.81 Å)", "O2": "1 Ti at 1.94 Å, 1 Mo at 2.07 Å (Ti–O–Mo 180°) and 4 Sr (2 at 2.80 and 2 at 2.81 Å)", "O3 and O4": "1 Ti at 1.94 to 2.00 Å, 1 Mo at 2.00 to 2.05 Å (Ti–O–Mo 166°) and 4 Sr (2 at 2.60 to 2.61 and 2 at 2.95 to 2.96 Å)", "O5 and O6": "2 Mo at 1.98 to 2.05 Å (162° apart) and 4 Sr (2 at 2.65 to 2.66 and 2 at 3.09 Å)"}, "shortest_distances_of_other_pairs_Å": {"Sr–Mo": 3.41, "Sr–Ti": 3.41, "Sr–Sr": 3.88, "Ti–Mo": 3.96, "Mo–Mo": 3.96}, "lowest_mixture_of_other_formulas": [{"formula": "SrMoO3", "space_group": "P-1", "share_of_atoms": 0.75, "formation_energy_eV_per_atom": -2.637, "structure_is_from": "the Materials Project"}, {"formula": "SrTiO3", "space_group": "I4/mcm", "share_of_atoms": 0.25, "formation_energy_eV_per_atom": -3.459, "structure_is_from": "the Materials Project"}], "energy_above_that_mixture_meV_per_atom": 1}, "structure": {"cell": {"a": 5.598, "b": 8.019, "c": 5.617, "beta": 90.25}, "sites": [["Sr", "2i", 0, 0.2422, 0], ["Sr", "2l", 0.5, 0.2427, 0.5], ["Ti", "1c", 0, 0, 0.5], ["Mo", "1d", 0.5, 0, 0], ["Mo", "1e", 0.5, 0.5, 0], ["Mo", "1f", 0, 0.5, 0.5], ["O", "2j", 0.5, 0.2492, 0], ["O", "2k", 0, 0.2423, 0.5], ["O", "2m", 0.2191, 0, 0.2196], ["O", "2m", 0.2738, 0, 0.7116], ["O", "2n", 0.2112, 0.5, 0.7894], ["O", "2n", 0.2857, 0.5, 0.2948]], "relaxed_in": "r²SCAN+U (U = 1.4 eV on Ti and 2.7 eV on Mo)", "before_relaxation": {"source": "a guess, made by putting other elements into another crystal's structure, and relaxing or resizing it with learned potentials", "space_group": "P4/mmm", "cell": {"a": 5.59, "c": 7.92}, "sites": [["Sr", "4i", 0, 0.5, 0.2448], ["Ti", "1a", 0, 0, 0], ["Mo", "1b", 0, 0, 0.5], ["Mo", "1c", 0.5, 0.5, 0], ["Mo", "1d", 0.5, 0.5, 0.5], ["O", "2g", 0, 0, 0.2469], ["O", "2h", 0.5, 0.5, 0.2481], ["O", "4j", 0.2486, 0.2486, 0], ["O", "4k", 0.249, 0.249, 0.5]]}}, "notes_on_the_results": {"notes": ["The crystal's structure is within 0.1 Å of space group P4/m.", "The crystal's relaxation began in space group P4/mmm with 20 atoms in the primitive cell, and didn't keep that symmetry.", "Through its 12 O, each Sr shares faces with 6 Sr, 2 Ti and 6 Mo, and corners with 12 Sr. Through its 6 O, Ti shares faces with 8 Sr, and corners with 6 Mo. Through its 6 O, Mo1 shares faces with 8 Sr, and corners with 4 Ti and 2 Mo (Mo–O–Mo 180°). Through its 6 O, Mo2 shares faces with 8 Sr, and corners with 6 Mo (Mo–O–Mo 162 to 180°). Through its 6 O, Mo3 shares faces with 8 Sr, and corners with 2 Ti and 4 Mo (Mo–O–Mo 162°).", "No other structure of this formula was found to lie lower.", "Occupations of the d shells' natural orbitals, out of 1 for each spin, with U = 2.7 eV on Mo and 1.4 eV on Ti: Ti, majority 0.29, 0.27, 0.21, 0.20, 0.19 and minority 0.29, 0.27, 0.20, 0.19, 0.17; Mo3, majority 0.94, 0.92, 0.38, 0.34, 0.32 and minority 0.33, 0.31, 0.26, 0.22, 0.19; Mo1, majority 0.96, 0.95, 0.36, 0.33, 0.32 and minority 0.33, 0.32, 0.27, 0.20 × 2; Mo2, majority 0.96, 0.94, 0.39, 0.35, 0.32 and minority 0.32, 0.31, 0.26, 0.22, 0.19.", "The electrons with a U may settle in several states, and this is the lowest that a search found in this cell. The orbitals with a U have less symmetry than the starting structure, and the atoms were free to follow.", "Whether the band gap is direct is left open, since the calculated cell, of 40 atoms, is nearly 4 copies of a smaller one, whose bands it folds together."]}, "run_times": {"relaxation_and_ground_state": ["The learned potential PET-MAD, first guess at the structure, which DFT may not use (20 atoms): 11 s on 4 vCPUs (AMD EPYC).", "r²SCAN+U single point, 2 runs (20 atoms, 36 k-points, spin-polarised): 28 to 69 s each on 4 vCPUs (AMD EPYC).", "r²SCAN+U search for the lowest filling of the orbitals, 4 runs (spin-polarised, light settings): from 47 s (40 atoms, 8 k-points) to 16 min (20 atoms, 18 k-points) on 4 vCPUs, summing to 37 min.", "r²SCAN+U single point, 21 runs (20 atoms): from 16 s to 65 s (both of those: 36 k-points, spin-polarised) on 4 vCPUs (AMD EPYC), summing to 12 min.", "r²SCAN+U single point, 49 runs (spin-polarised): from 8 s (20 atoms, 72 k-points, light settings) to 74 s (40 atoms, 45 k-points, light settings) on 16 vCPUs, summing to 24 min.", "r²SCAN+U relaxation, 14 runs (spin-polarised): from 24 s (20 atoms, 150 k-points, 2 steps) to 2.9 min (40 atoms, 45 k-points, 11 steps) on 16 vCPUs (AMD EPYC), summing to 14 min.", "r²SCAN+U single point with band energies, 3 runs (40 atoms, 90 k-points, spin-polarised): from 36 s (bands at 9 k-points) to 70 s (bands at 65 k-points) on 16 vCPUs (AMD EPYC), summing to 2.9 min.", "Together these used 14 vCPU-hours."]}}